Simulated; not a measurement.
{"formula": "InCrSe3", "space_group": "Pnma", "property": "phonon spectrum", "method": {"name": "harmonic phonons by finite displacements in r²SCAN+rVV10", "program": "The DFT code for the forces and phonopy 4.13 for the interpolation, with our own scripts for the force constants and sums", "known_error": "In our tests of r²SCAN on magnetic insulators, mostly with a U, the highest optical frequency at Γ, without any longitudinal shift, was typically 1% from the measured one and at worst 35% (17 crystals), and the entropy, which lacks the spins' part, up to 22% too low (4)."}, "notes": ["The force constants are from frozen waves at 8 distinct wavevectors, on a superlattice that is at least 7 Å across.", "The LO–TO splitting is from Born charges and ε∞ found by perturbation theory with PBEsol+U, on the crystal as relaxed in PBEsol+U, with a U of 2.8 eV on Cr, so the longitudinal modes and the highest frequency are less sure than the rest.", "The optical frequencies at Γ are without the shift of the longitudinal modes.", "On a superlattice under 10 Å across the displacements may be off by 5% or more, since it has few of the long waves on which they rest.", "The sums over the modes are given whether or not the crystal survives to each temperature, and leave out anharmonicity, thermal expansion and the spins' part.", "An instability between the calculated wavevectors could be missed, as could a weak one to a uniform strain.", "The Debye temperature is that of a Debye spectrum with the same mean frequency, and can lie far from the usual one, which rests on the sound waves.", "The dispersion's lines are in the reciprocal axes of the conventional cell, and run from Γ up to the wave that doubles the primitive cell. A point with * is interpolated, which is least sure for the lowest branches, and can make a real mode imaginary. At ζ = 0 the longitudinal modes have their shift for that direction. On a superlattice under 10 Å across, a low mode with * can be off by half or more, as one was in our test of HfVGe.", "Wavevectors q are in the reciprocal axes of the conventional cell.", "The remaining notes are on the crystal's structure and ground state.", "Without a U, the gap in r²SCAN+rVV10 of a compound with moments on an open d shell can be several times too narrow.", "r²SCAN+rVV10 can choose the wrong magnetic order, or give one to a crystal that really has none."], "values": {"has_imaginary_modes": false, "highest_frequency_cm-1": 280, "optical_frequencies_at_gamma_cm-1": [21, 29, 42, 42, 42, 45, 47, 63, 72, 72, 77, 77, 82, 86, 86, 100, 105, 115, 116, 121, 127, 134, 136, 138, 140, 147, 150, 152, 153, 186, 188, 195, 200, 200, 205, 205, 205, 206, 206, 206, 206, 230, 230, 233, 235, 240, 241, 244, 248, 252, 256, 261, 265, 265, 268, 275, 277], "highest_longitudinal_frequency_at_gamma_cm-1": 279, "frequencies_at_zone_boundary_cm-1": {"q = (1/2, 0, 1/2)": [19, 19, 20, 20, 35, 35, 39, 39, 42, 42, 68, 68, 78, 78, 84, 84, 87, 87, 100, 100, 112, 112, 129, 129, 135, 135, 139, 139, 150, 150, 151, 151, 188, 188, 199, 199, 203, 203, 204, 204, 205, 205, 206, 206, 230, 230, 234, 234, 241, 241, 248, 248, 253, 253, 263, 263, 267, 267, 280, 280], "q = (0, 0, 1/2)": [19, 19, 20, 20, 33, 33, 42, 42, 50, 50, 57, 57, 68, 68, 86, 86, 92, 92, 102, 102, 116, 116, 127, 127, 135, 135, 139, 139, 150, 150, 151, 151, 187, 187, 197, 197, 203, 203, 205, 205, 205, 205, 206, 206, 230, 230, 237, 237, 240, 240, 250, 250, 251, 251, 263, 263, 268, 268, 279, 279], "q = (1/2, 0, 0)": [21, 21, 29, 29, 34, 34, 42, 42, 49, 49, 54, 54, 68, 68, 87, 87, 95, 95, 102, 102, 112, 112, 123, 123, 135, 135, 139, 139, 149, 149, 154, 154, 188, 188, 200, 200, 201, 201, 205, 205, 205, 205, 206, 206, 230, 230, 238, 238, 241, 241, 248, 248, 251, 251, 262, 262, 269, 269, 279, 279], "q = (0, 1/2, 0)": [54, 54, 55, 55, 69, 69, 76, 76, 84, 84, 84, 84, 94, 94, 100, 100, 116, 116, 125, 125, 131, 131, 132, 132, 140, 140, 144, 144, 155, 155, 156, 156, 198, 198, 199, 199, 207, 207, 208, 208, 209, 209, 210, 210, 223, 223, 224, 224, 241, 241, 244, 244, 250, 250, 250, 250, 263, 263, 265, 265], "q = (1/2, 1/2, 0)": [54, 54, 54, 54, 76, 76, 76, 76, 81, 81, 81, 81, 97, 97, 97, 97, 121, 121, 121, 121, 132, 132, 132, 132, 142, 142, 142, 142, 155, 155, 155, 155, 199, 199, 199, 199, 208, 208, 208, 208, 209, 209, 209, 209, 223, 223, 223, 223, 243, 243, 243, 243, 250, 250, 250, 250, 265, 265, 265, 265], "q = (1/2, 1/2, 1/2)": [54, 54, 54, 54, 73, 73, 73, 73, 84, 84, 84, 84, 96, 96, 96, 96, 121, 121, 121, 121, 132, 132, 132, 132, 142, 142, 142, 142, 155, 155, 155, 155, 199, 199, 199, 199, 207, 207, 207, 207, 209, 209, 209, 209, 224, 224, 224, 224, 243, 243, 243, 243, 250, 250, 250, 250, 265, 265, 265, 265], "q = (0, 1/2, 1/2)": [55, 55, 55, 55, 72, 72, 78, 78, 81, 81, 82, 82, 94, 94, 99, 99, 120, 120, 122, 122, 132, 132, 132, 132, 142, 142, 142, 142, 155, 155, 156, 156, 198, 198, 200, 200, 207, 207, 207, 207, 209, 209, 210, 210, 223, 223, 224, 224, 243, 243, 243, 243, 247, 247, 253, 253, 263, 263, 265, 265]}, "dispersion_cm-1": {"(ζ, 0, 0)": {"ζ = 0": [0, 0, 0, 21, 29, 41, 42, 42, 45, 47, 63, 72, 72, 77, 77, 83, 86, 87, 100, 105, 115, 118, 121, 127, 134, 136, 138, 140, 147, 150, 153, 156, 186, 188, 195, 200, 200, 205, 205, 205, 206, 206, 206, 206, 230, 230, 235, 240, 240, 241, 244, 248, 252, 256, 261, 265, 265, 268, 275, 279], "ζ = 1/4*": [11, 16, 20, 27, 27, 41, 42, 42, 42, 50, 63, 65, 65, 71, 87, 87, 87, 92, 99, 105, 113, 116, 121, 126, 134, 135, 139, 140, 148, 150, 153, 155, 187, 188, 196, 200, 201, 203, 205, 205, 206, 206, 206, 206, 230, 230, 236, 240, 240, 241, 246, 248, 251, 254, 261, 264, 267, 269, 276, 279], "ζ = 1/2": [21, 21, 29, 29, 34, 34, 42, 42, 49, 49, 54, 54, 68, 68, 87, 87, 95, 95, 102, 102, 112, 112, 123, 123, 135, 135, 139, 139, 149, 149, 154, 154, 188, 188, 200, 200, 201, 201, 205, 205, 205, 205, 206, 206, 230, 230, 238, 238, 241, 241, 248, 248, 251, 251, 262, 262, 269, 269, 279, 279]}, "(0, ζ, 0)": {"ζ = 0": [0, 0, 0, 21, 29, 41, 42, 42, 45, 47, 63, 72, 75, 77, 77, 82, 86, 87, 100, 105, 115, 116, 121, 127, 135, 136, 138, 140, 147, 150, 152, 153, 186, 188, 195, 200, 200, 205, 205, 205, 206, 206, 206, 210, 230, 230, 233, 235, 241, 244, 248, 252, 256, 257, 261, 265, 265, 268, 275, 277], "ζ = 1/4*": [32, 35, 37, 46, 53, 54, 68, 70, 70, 72, 76, 78, 90, 96, 96, 97, 106, 108, 108, 113, 118, 118, 119, 124, 137, 142, 145, 146, 148, 150, 151, 154, 188, 188, 194, 198, 200, 202, 203, 204, 213, 214, 215, 216, 233, 234, 237, 238, 238, 243, 244, 246, 251, 252, 253, 257, 262, 262, 263, 267], "ζ = 1/2": [54, 54, 55, 55, 69, 69, 76, 76, 84, 84, 84, 84, 94, 94, 100, 100, 116, 116, 125, 125, 131, 131, 132, 132, 140, 140, 144, 144, 155, 155, 156, 156, 198, 198, 199, 199, 207, 207, 208, 208, 209, 209, 210, 210, 223, 223, 224, 224, 241, 241, 244, 244, 250, 250, 250, 250, 263, 263, 265, 265]}, "(0, 0, ζ)": {"ζ = 0": [0, 0, 0, 21, 29, 41, 42, 42, 45, 47, 63, 72, 72, 77, 78, 82, 86, 87, 100, 105, 116, 121, 123, 127, 134, 136, 138, 140, 147, 151, 152, 153, 187, 188, 195, 200, 200, 205, 205, 205, 206, 206, 206, 206, 230, 230, 233, 240, 241, 243, 244, 248, 252, 256, 261, 265, 267, 268, 277, 277], "ζ = 1/4*": [10, 13, 14, 24, 26, 39, 42, 42, 46, 48, 62, 65, 68, 71, 86, 86, 87, 88, 100, 105, 114, 121, 124, 127, 134, 136, 139, 140, 148, 151, 152, 153, 187, 188, 195, 199, 202, 205, 205, 205, 205, 206, 206, 206, 230, 230, 234, 240, 241, 241, 247, 249, 251, 254, 261, 265, 267, 268, 278, 278], "ζ = 1/2": [19, 19, 20, 20, 33, 33, 42, 42, 50, 50, 57, 57, 68, 68, 86, 86, 92, 92, 102, 102, 116, 116, 127, 127, 135, 135, 139, 139, 150, 150, 151, 151, 187, 187, 197, 197, 203, 203, 205, 205, 205, 205, 206, 206, 230, 230, 237, 237, 240, 240, 250, 250, 251, 251, 263, 263, 268, 268, 279, 279]}}, "density_of_states": {"bin_width_cm-1": 20, "percent_of_modes": [1, 4, 7, 8, 9, 6, 8, 11, 0, 7, 13, 7, 12, 7]}, "mean_frequency_cm-1": 159, "mean_frequency_by_element_cm-1": {"In": 129, "Cr": 216, "Se": 150}, "debye_temperature_of_the_mean_frequency_K": 305, "widest_gap_cm-1": 30, "branch_groups": [{"branches": 32, "range_cm-1": [0, 156], "kinetic_energy_percent": {"Se": 69, "In": 23}}, {"branches": 12, "range_cm-1": [186, 216], "kinetic_energy_percent": {"Se": 69, "In": 20, "Cr": 11}}, {"branches": 16, "range_cm-1": [223, 280], "kinetic_energy_percent": {"Cr": 52, "Se": 34, "In": 13}}], "zero_point_energy_meV_per_atom": 29.6, "vibrational_free_energy_meV_per_atom": {"50 K": 29, "100 K": 24, "200 K": 3, "298 K": -29, "600 K": -171, "1000 K": -419}, "vibrational_entropy_J_per_K_mol_atoms": {"50 K": 5.0, "100 K": 13.3, "200 K": 26.8, "298 K": 35.9, "600 K": 52.8, "1000 K": 65.5}, "isochoric_heat_capacity_J_per_K_mol_atoms": {"50 K": 8.1, "100 K": 16.2, "200 K": 22.0, "298 K": 23.5, "600 K": 24.6, "1000 K": 24.8}, "isochoric_specific_heat_at_298_K_J_per_g_K": 0.291, "mean_on_site_force_constant_N_per_m": {"In": 155, "Cr": 155, "Se": 124}, "rms_displacement_along_one_axis_at_298_K_Å": {"In": 0.129, "Cr": 0.101, "Se": 0.114}, "rms_displacement_along_one_axis_at_0_K_Å": {"In": 0.043, "Cr": 0.044, "Se": 0.044}, "rms_displacement_by_axis_at_298_K_Å": {"In": {"a": 0.138, "b": 0.112, "c": 0.134}, "Cr": {"a": 0.107, "b": 0.094, "c": 0.103}, "Se": {"a": 0.118, "b": 0.105, "c": 0.118}}}, "structure": {"cell": {"a": 10.581, "b": 3.862, "c": 12.696}, "sites": [["In", "4c", 0.2238, 0.25, 0.1985], ["Cr", "4c", 0.4099, 0.25, 0.8911], ["Se", "4c", 0.2514, 0.25, 0.4004], ["Se", "4c", 0.4359, 0.25, 0.6861], ["Se", "4c", 0.4304, 0.25, 0.0911]], "relaxed_in": "r²SCAN+rVV10", "starting_structure": "a calculated one from the Alexandria database"}, "ground_state": {"method": "r²SCAN+rVV10", "program": "dft", "energy_above_hull_meV_per_atom": 31, "magnetic_order": "antiferromagnetic"}, "notes_on_the_results": {"notes": ["The zone's boundary is listed only where a wave doubles the cell. The softest mode there has 61% of its kinetic energy on Se, 24% on In and 15% on Cr.", "The forces are those of its calculated antiferromagnetic order at 0 K."]}, "run_times": {"this_property": ["r²SCAN+rVV10 single point, 83 runs (spin-polarised): from 34 s (20 atoms, 48 k-points) to 2.3 min (40 atoms, 24 k-points) on 16 vCPUs, summing to 1.8 h.", "PBEsol+U single point (20 atoms, 20 k-points, spin-polarised): 22 s on 4 vCPUs (AMD EPYC).", "PBEsol+U single point, 2 runs (20 atoms, spin-polarised): 18 s (84 k-points) and 24 s (96 k-points) on 16 vCPUs (AMD EPYC).", "PBEsol+U relaxation (20 atoms, 40 k-points, spin-polarised, 5 steps): 33 s on 16 vCPUs (AMD EPYC).", "PBEsol+U single point with band energies, 4 runs (20 atoms, 84 k-points, spin-polarised): from 25 s (bands at 6 k-points) to 57 s (bands at 101 k-points) on 16 vCPUs (AMD EPYC), summing to 2.7 min.", "PBEsol+U DFPT permittivity and Born charges with their ground state (20 atoms, 48 k-points, further k-points of its own for the field's response, spin-polarised): 4.4 min on 16 vCPUs (AMD EPYC).", "phonopy, phonon spectrum and thermal properties from given force constants (20 atoms): 4 s on 4 vCPUs (AMD EPYC).", "phonopy, phonon density of states from given force constants (20 atoms): 2 s on 4 vCPUs (AMD EPYC).", "phonopy, phonon dispersion from given force constants (20 atoms): 2 s on 4 vCPUs (AMD EPYC).", "Together these used 32 vCPU-hours."]}}